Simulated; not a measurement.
{"formula": "Ca4BiNTe", "space_group": "Cmcm", "property": "surface energy and band edges", "of": {"face": "(1 0 3)", "termination": "Ca4BiNTe, with Ca4BiNTe at 1.07 Å beneath it as cut"}, "method": {"name": "r²SCAN+rVV10 on a slab", "program": "dft", "known_error": "In our r²SCAN tests on ten faces, ionisation energies were 0.8 eV too low on average and up to 1.7 (MgO and ZnO), and seven faces' affinities 0.4 eV off on average and up to 1.2; the surface energy is untested."}, "notes": ["The band edges are the crystal's own, and leave out the face's states in the gap.", "The cut breaks 8.2 Ca–Bi (3.32 to 3.39 Å), 8.2 Ca–Te (3.31 to 3.39 Å) and 3.5 Ca–N (2.39 Å) bonds per nm², for the two new faces together.", "The slab is bare and stoichiometric. A learned potential (PET-OMat) chose its cut and starting positions, from which r²SCAN+rVV10 relaxed it, with its middle held. A reconstruction may have been missed.", "The remaining notes are on the crystal's structure and ground state.", "Without spin–orbit coupling, the gap in r²SCAN+rVV10 of a compound of Pb, Bi or Po can be far wider than the real one, as it is in PbTe and Bi₂Te₃.", "With spin–orbit coupling a gap in r²SCAN+rVV10 is usually too narrow, so it needn't be nearer the real one than the gap without."], "structure": {"cell": {"a": 6.768, "b": 15.988, "c": 6.774}, "sites": [["Ca", "4c", 0, 0.0943, 0.25], ["Ca", "4c", 0, 0.4029, 0.25], ["Ca", "8d", 0.25, 0.25, 0], ["Bi", "4c", 0, 0.8936, 0.25], ["N", "4c", 0, 0.2515, 0.25], ["Te", "4c", 0, 0.6067, 0.25]], "relaxed_in": "r²SCAN+rVV10", "starting_structure": "a calculated one from the Alexandria database", "slab": {"atoms": 210, "thickness_A": 16.1, "surface_cell": {"a": 15.99, "b": 21.4, "gamma": 90.0}}}, "values": {"surface_energy_J_per_m2": 0.99, "ionisation_energy_eV": 3.23, "electron_affinity_eV": 2.28, "gap_at_face_eV": 0.53, "filled_surface_states_above_valence_top_eV": 0.29, "empty_surface_states_below_conduction_bottom_eV": 0.14, "tensile_surface_stress_averaged_over_directions_N_per_m": 0.4, "outer_atoms_move_out_from_slab_middle_A": {"Ca": {"least": -0.16, "greatest": 0.22}, "Bi": -0.04, "N": -0.16, "Te": -0.17}}, "ground_state": {"method": "r²SCAN+rVV10", "program": "dft", "energy_above_hull_meV_per_atom": 28, "magnetic_order": "none"}, "notes_on_the_results": {"notes": ["HSE06 wasn't run on this slab, and so gives no band edges, but it gives the crystal a gap of 1.31 eV.", "The values leave out spin–orbit coupling, which takes the crystal's gap from 0.95 to 0.57 eV, and can move both band edges."]}, "run_times": {"this_property": ["The learned potential PET-OMat, first guess at the structure, which DFT may not use (14 atoms): 8 s on 4 vCPUs (AMD EPYC).", "The learned potential PET-OMat, screening and relaxations of candidate slabs, 4 runs: from 8 s (at most 128 atoms) to 4.0 min (at most 128 atoms, 14 faces) on 16 vCPUs, summing to 6.3 min.", "r²SCAN+rVV10 relaxation in a fixed cell, 5 runs (cell with vacuum): from 29 s (42 atoms, 16 k-points, 2 steps) to 8.3 min (140 atoms, 4 k-points, 5 steps) on 16 vCPUs, summing to 15 min.", "r²SCAN+rVV10 relaxation in a fixed cell (210 atoms, 4 k-points, cell with vacuum, 6 steps): 6.2 min on 32 vCPUs (Intel Xeon).", "r²SCAN+rVV10 single point, 9 runs: from 15 s (14 atoms, 5×5×5 k-mesh) to 8.6 min (210 atoms, 4 k-points, cell with vacuum) on 16 vCPUs (Intel Xeon), summing to 22 min.", "r²SCAN+rVV10 single point, 2 runs: 29 s (14 atoms, 90 k-points) and 30 s (28 atoms, 9 k-points, cell with vacuum) on 4 vCPUs (Intel Xeon).", "r²SCAN+rVV10 single point with band energies, 3 runs (cell with vacuum): from 91 s (42 atoms, 25 k-points, bands at 16 k-points) to 30 min (210 atoms, 4 k-points, bands at 9 k-points) on 16 vCPUs (Intel Xeon), summing to 36 min.", "r²SCAN+rVV10 single point with band energies, 2 runs (14 atoms, bands at 1 k-point): 18 s (48 k-points) and 18 s (75 k-points) on 4 vCPUs (Intel Xeon).", "HSE06 single point with band energies (14 atoms, 48 k-points, bands at 2 k-points): 27 s on 16 vCPUs (AMD EPYC).", "HSE06 single point, 2 runs (cell with vacuum): 97 s (28 atoms, 9 k-points) and 8.2 min (70 atoms, 4 k-points) on 16 vCPUs (Intel Xeon).", "Together these used 27 vCPU-hours.", "These runs were for 3 cuts of its faces together."]}}